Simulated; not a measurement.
{"formula": "TiTaSbO6", "space_group": "P-1", "property": "band gap", "method": {"name": "HSE06, without phonons or spin–orbit coupling, but for the values that name the coupling", "program": "dft", "known_error": "In our tests on 25 oxides of early transition metals to which it gave 2 to 4 eV, HSE06 missed the measured gap, mostly an edge of absorption, by 0.4 eV on average, and was usually too wide."}, "notes": ["HSE06's band edges were sought on its k-mesh, at points where the ground state's bands lie at or near their edges, and where its own levels pointed to a narrower gap. So a place that symmetry doesn't fix is usually taken from those bands, and is only rough.", "The change that spin–orbit coupling makes to the gap is from HSE06 made self-consistent with it.", "Coordinates of k are in the reciprocal axes of the conventional cell."], "values": {"band_gap_eV": 3.68, "gap_type": "indirect", "valence_top_at": "zone-boundary point k = (0, 0, 0.5)", "conduction_bottom_at": "near k = (0.29, 0.29, −0.24)", "least_direct_gap_eV": 3.76, "least_direct_gap_at": "zone-boundary point k = (0, 0, 0.5)", "band_gap_with_spin_orbit_eV": 3.67, "least_direct_gap_with_spin_orbit_eV": 3.75}, "structure": {"cell": {"a": 4.837, "b": 5.507, "c": 8.65, "alpha": 91.55, "beta": 106.26, "gamma": 90.38}, "sites": [["Ti", "2i", 0.0643, 0.3274, 0.1528], ["Ta", "2i", 0.4138, 0.1752, 0.8482], ["Sb", "2i", 0.2981, 0.7424, 0.4991], ["O", "2i", 0.0945, 0.9244, 0.7772], ["O", "2i", 0.1741, 0.4311, 0.7743], ["O", "2i", 0.2214, 0.6527, 0.0606], ["O", "2i", 0.3424, 0.1514, 0.063], ["O", "2i", 0.3502, 0.4161, 0.3625], ["O", "2i", 0.4863, 0.0865, 0.6365]], "relaxed_in": "r²SCAN", "starting_structure": "a calculated one from the Materials Project"}, "ground_state": {"method": "r²SCAN", "program": "dft", "energy_above_hull_meV_per_atom": 8, "band_gap_eV": 2.8, "band_gap_with_spin_orbit_eV": 2.79, "magnetic_order": "none"}, "run_times": {"this_property": ["HSE06 single point with band energies, 2 runs (18 atoms): 21 s (24 k-points, bands at 1 k-point) and 34 s (48 k-points, bands at 5 k-points) on 16 vCPUs (AMD EPYC).", "HSE06+SOC single point with band energies (18 atoms, 24 k-points, bands at 1 k-point): 2.7 min on 16 vCPUs (AMD EPYC).", "Together these used 58 vCPU-minutes."]}}